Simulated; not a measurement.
{"formula": "Fe4PdPt3", "space_group": "Pmmm", "property": "relaxed structure and formation energy", "method": {"name": "r²SCAN", "program": "our DFT code", "known_error": "On magnetic metals in our tests, it missed measured formation enthalpies by 0.08 eV per atom and volumes by 2% on average. Its competing phases and elements may have used any of our builds. Put on one zero, their energies agreed within 0.13 meV per atom in nine of ten, but about one magnetic run in fifty ended in another state."}, "notes": ["A learned potential took the relaxation's first steps, and DFT finished it. No distortion of lower symmetry was looked for, except any that an order of spins or orbitals brings, so the crystal may be unstable against one.", "The values with spin–orbit coupling rest on a further run, with no atom moved and the spins started along c. All the others leave it out. In our tests on six compounds, our DFT code and VASP differed by 0.01 eV per atom on average in the coupling's effect on the formation energy.", "The hull is built from a list of measured and predicted phases of these elements, in the same method. Most of those were relaxed by a learned potential and then loosely by DFT, which in a few left the potential's cell as it was.", "In our tests the cohesive energies of 22 transition metals missed by 0.4 eV per atom on average, and a compound carries its elements' errors in proportion.", "The states at the Fermi level are averaged over about 0.1 eV.", "A label such as Fe1 counts that element's sites, in the structure's order.", "The formation energy is relative to ferromagnetic bcc Fe, fcc Pd (ferromagnetic in r²SCAN, unlike the real metal; the moments lower that metal by about 10 meV per Pd atom) and fcc Pt.", "Our list of phases has no other structure of this formula, so none was compared.", "r²SCAN puts the magnetic metals Cr, Fe and Co too low in energy beside many of their compounds, so one that has been made can seem unstable, most of all where that element is among its competing phases. In our tests, the formation energies of CoSb, Co₂P, Zr₂Co, HfCo₂, FeGe, FeSi and Cr₃Si lay about 0.1 to 0.2 eV per atom above measured ones, but those of Pt's alloys with Cr or Fe (CrPt₃, FePt, FePt₃ and Fe₃Pt) lay about as far below.", "r²SCAN can give a metal moments that are too large, or that the real one lacks, and can choose the wrong order."], "structure": {"cell": {"a": 3.717, "b": 3.865, "c": 7.718}, "sites": [["Fe", "1a", 0, 0, 0], ["Fe", "1c", 0, 0, 0.5], ["Fe", "2r", 0, 0.5, 0.2508], ["Pd", "1f", 0.5, 0.5, 0], ["Pt", "1h", 0.5, 0.5, 0.5], ["Pt", "2s", 0.5, 0, 0.2482]], "relaxed_in": "r²SCAN", "before_relaxation": {"source": "a calculated one from the Alexandria database", "space_group": "Pmmm", "cell": {"a": 3.751, "b": 3.871, "c": 7.736}, "sites": [["Fe", "1a", 0, 0, 0], ["Fe", "1c", 0, 0, 0.5], ["Fe", "2r", 0, 0.5, 0.2512], ["Pd", "1f", 0.5, 0.5, 0], ["Pt", "1h", 0.5, 0.5, 0.5], ["Pt", "2s", 0.5, 0, 0.2485]]}}, "values": {"formation_energy_eV_per_atom": -0.289, "energy_above_hull_meV_per_atom": 3, "cohesive_energy_eV_per_atom": 5.26, "band_gap_eV": 0.0, "states_at_fermi_level_per_eV_per_atom": 0.62, "unenhanced_sommerfeld_coefficient_mJ_per_K2_per_mol_of_atoms": 1.46, "density_g_per_cm3": 13.7, "volume_Å3_per_atom": 13.86, "magnetic_order": "ferromagnetic", "kind_of_order_is_decided_in_this_method": true, "net_moment_μB_per_formula_unit": 14.27, "formation_energy_with_spin_orbit_eV_per_atom": -0.277, "band_gap_with_spin_orbit_eV": 0.0, "states_at_fermi_level_with_spin_orbit_per_eV_per_atom": 0.61, "dimensions_of_bonding": 3, "is_polar": false, "nearest_neighbours_Å": {"Fe–Pt": 2.67, "Fe–Pd": 2.68}, "neighbours": {"Fe1": "4 Pt at 2.67 Å, 4 Pd at 2.68 Å and 4 Fe at 2.74 Å [cuboctahedron]", "Fe2": "8 Pt (4 at 2.68 and 4 at 2.69 Å) and 4 Fe at 2.73 Å [cuboctahedron]", "Fe3": "6 Pt (2 at 2.67 and 4 at 2.68 Å), 2 Pd at 2.68 Å and 4 Fe (2 at 2.73 and 2 at 2.74 Å) [cuboctahedron]", "Pd": "8 Fe at 2.68 Å and 4 Pt at 2.72 Å [cuboctahedron]", "Pt1": "8 Fe (4 at 2.67 and 4 at 2.68 Å) and 4 Pt at 2.74 Å [cuboctahedron]", "Pt2": "8 Fe (2 at 2.67, 4 at 2.68 and 2 at 2.69 Å), 2 Pd at 2.72 Å and 2 Pt at 2.74 Å [cuboctahedron]"}, "shortest_distances_of_other_pairs_Å": {"Pd–Pd": 3.72}, "lowest_mixture_of_other_formulas": [{"formula": "FePt", "space_group": "P4/mmm", "share_of_atoms": 0.5, "formation_energy_eV_per_atom": -0.341, "structure_is_from": "the Materials Project"}, {"formula": "Fe2PdPt", "space_group": "Cmmm", "share_of_atoms": 0.5, "formation_energy_eV_per_atom": -0.242, "structure_is_from": "Alexandria"}], "energy_above_that_mixture_meV_per_atom": 3}, "notes_on_the_results": {"notes": ["The relaxed crystal is itself among the listed phases, one from Alexandria."]}, "run_times": {"relaxation_and_ground_state": ["The learned potential PET-OMat, first guess at the structure, which DFT may not use (8 atoms): 10 s on 4 vCPUs (AMD EPYC).", "Our DFT code, r²SCAN single point, 9 runs (8 atoms): from 13 s (294 k-points, light settings) to 25 s (294 k-points, spin-polarised, light settings) on 4 vCPUs, summing to 2.9 min.", "Our DFT code, r²SCAN single point, 19 runs (spin-polarised): from 10 s (16 atoms, 160 k-points, light settings) to 43 s (32 atoms, 80 k-points, light settings) on 16 vCPUs (AMD EPYC), summing to 6.0 min.", "Our DFT code, r²SCAN relaxation, 4 runs (spin-polarised): from 14 s (8 atoms, 360 k-points, 5 steps) to 36 s (16 atoms, 400 k-points, 4 steps) on 16 vCPUs (AMD EPYC), summing to 1.8 min.", "Our DFT code, r²SCAN single point (8 atoms, 294 k-points, spin-polarised, light settings): 65 s on 16 vCPUs (AMD EPYC).", "Our DFT code, r²SCAN relaxation, with its SCF unconverged (8 atoms, 320 k-points, spin-polarised): 68 s on 16 vCPUs (AMD EPYC).", "Our DFT code, r²SCAN relaxation (8 atoms, 320 k-points, spin-polarised, 11 steps): 11 min on 16 vCPUs (AMD EPYC).", "Our DFT code, r²SCAN single point with band energies (8 atoms, 800 k-points, bands at 304 k-points, spin-polarised): 26 s on 16 vCPUs (AMD EPYC).", "Our DFT code, r²SCAN single point with density of states (8 atoms, 160 k-points, 1,280-point k-mesh for the density of states, spin-polarised): 16 s on 16 vCPUs (AMD EPYC).", "Our DFT code, r²SCAN+SOC single point with density of states (8 atoms, 160 k-points, 1,280-point k-mesh for the density of states): 35 s on 16 vCPUs (AMD EPYC).", "Together these used 6.2 vCPU-hours."]}}